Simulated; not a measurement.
{"formula": "BaAg3Si", "space_group": "P4/nmm", "property": "orbital make-up of the electronic states", "method": {"name": "r²SCAN, with Löwdin's projections of the states", "program": "our DFT code", "known_error": "In our tests on 61 crystals, our DFT code and VASP agreed within 0.05 eV on a centre and 1 point on a share nine times in ten, but another choice of orbitals often changes a share by 10 to 60% of itself, and typically moves a centre by 0.1 eV, or by 0.3 for an early metal's d and 0.7 for a metal's p."}, "notes": ["Our DFT code projects the states on free atoms' orbitals, made orthogonal by Löwdin's method, and our own script averages over energy, so counts and shares are approximate.", "A shell's centre is the mean energy of the middle 80% of its filled states, over all its element's atoms, and its marks are the means around their 10% and 90% points. Its count includes its share of the bonds, so a formally empty shell has one too.", "Energies are from the Fermi level, and states are counted down to −12 eV, or −17 for Ba 5p and Si 3p. A shell may have gaps between its marks, so its centre is a mean and needn't be a level. Weight in a distant band can pull a mark far out, and the centre too.", "Densities of states are of both spins, and are converged to about 5%, except beside narrow peaks and in dips. Those at the Fermi level are averaged over about 0.1 eV, so beside a steep edge they take in its tail.", "The empty d shell of Ba is projected on for the shares, and not for the counts.", "The d shell of Ba is wide enough to take in part of the neighbours' states, so its weight at the Fermi level can be too high.", "These states are calculated without spin–orbit coupling, which would split Ba 5p."], "caution": "Some of these results are doubtful; see the notes after them.", "values": {"filled_shells": {"Ba 5p": {"electrons_per_atom": 6.0, "centre_eV": -14.12, "lower_mark_eV": -14.3, "upper_mark_eV": -13.8}, "Ag 4d": {"electrons_per_atom": 9.8, "centre_eV": -5.34, "lower_mark_eV": -6.2, "upper_mark_eV": -4.4}, "Si 3p": {"electrons_per_atom": 3.6, "centre_eV": -2.91, "lower_mark_eV": -6.2, "upper_mark_eV": -1.2}}, "states_at_the_fermi_level_per_eV_per_atom": 0.43, "mean_states_per_eV_per_atom_in_ranges_from_the_fermi_level": {"−1.5 to 0 eV": 0.25, "−0.3 to 0 eV": 0.3, "0 to 0.3 eV": 0.57, "0 to 1.5 eV": 0.5}, "shares_at_the_fermi_level_percent": {"Ba 5d": 40, "Si 3p": 12, "Ag 4d": 4, "the rest": 44}, "states_at_the_fermi_level_per_eV_per_atom_of_its_element": {"Ba 5d": 0.86, "Ag 4d": 0.032, "Si 3p": 0.25}}, "structure": {"origin_choice": 2, "cell": {"a": 6.427, "c": 5.608}, "sites": [["Ba", "2a", 0.75, 0.25, 0], ["Ag", "2c", 0.25, 0.25, 0.1884], ["Ag", "4e", 0, 0, 0.5], ["Si", "2c", 0.25, 0.25, 0.719]], "relaxed_in": "r²SCAN", "starting_structure": "a calculated one from the Open Quantum Materials Database"}, "ground_state": {"method": "r²SCAN", "program": "our DFT code", "energy_above_hull_meV_per_atom": 39, "magnetic_order": "none"}, "notes_on_the_results": {"notes": ["Within 1.5 eV of the Fermi level the density of states, per eV and atom and averaged over about 0.1 eV, is highest (0.63) at +0.65 eV. Within 1.5 eV of the Fermi level it is lowest (0.11) at −0.95 eV.", "The rest of the states lies in shells that aren't named, such as most elements' outer s, or in no orbital, as between the atoms. At the Fermi level it is so large that the named shells are a poor description. Most metals' empty p shells aren't projected on, so their neighbours' counts and shares take in part of that weight."]}, "run_times": {"this_property": ["Our DFT code, r²SCAN single point with density of states, 2 runs (10 atoms, 252 k-points, 1,200-point k-mesh for the density of states): 17 s each on 16 vCPUs (AMD EPYC).", "Of these, the runs added for the analysis of the shells (methods run: r²SCAN) used 4.5 vCPU-minutes.", "Of these, the runs added for the analysis of the Fermi level (methods run: r²SCAN) used 4.5 vCPU-minutes.", "A calculation may also rest on runs that weren't added for it."]}}